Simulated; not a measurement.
{"formula": "KCuThSe3", "space_group": "Cmcm", "property": "effective masses", "method": {"name": "r²SCAN+rVV10 without spin–orbit coupling or phonons, as the bare bands' conductivity masses, averaged over each edge's carriers at 300 K", "program": "The DFT code and BoltzTraP2 26.3.1", "known_error": "We have no test on the bands of thorium, whose masses depend strongly on the functional."}, "notes": ["A carrier's mass is the harmonic mean over directions.", "The distance to the next band is the least at one k-point, among the states within 0.1 eV of the edge.", "In reality an actinide's 5f bands are much changed by spin–orbit coupling and by correlation, which are left out, so the figures for any edge that is made of them are only a rough guide.", "Coordinates of k are in the reciprocal axes of the conventional cell.", "The remaining notes are on the crystal's structure and ground state.", "r²SCAN+rVV10 puts Cu's and Ag's filled d levels too high, so such a compound's gap is typically 0.6 to 1.1 eV too narrow, and can close."], "structure": {"cell": {"a": 4.188, "b": 14.241, "c": 10.898}, "sites": [["K", "4c", 0, 0.254, 0.25], ["Cu", "4c", 0, 0.5315, 0.25], ["Th", "4a", 0, 0, 0], ["Se", "4c", 0, 0.9313, 0.25], ["Se", "8f", 0, 0.3684, 0.5682]], "relaxed_in": "r²SCAN+rVV10", "starting_structure": "a calculated one from the Open Quantum Materials Database"}, "values": {"electron_mass_mₑ": 0.95, "electron_masses_by_direction_mₑ": {"along a": 0.6, "along b": 1.1, "along c": 1.8}, "electron_density_of_states_mass_mₑ": 1.0, "effective_density_of_conduction_states_at_300_K_per_cm3": 2.5e+19, "conduction_bottom_at": "zone-boundary point k = (0, 1, 0)", "distance_to_the_next_conduction_band_eV": 0.13, "hole_mass_mₑ": 1.2, "hole_masses_by_direction_mₑ": {"along a": 0.52, "along c": 2.2, "along b": 17}, "hole_density_of_states_mass_mₑ": 2.1, "effective_density_of_valence_states_at_300_K_per_cm3": 7.5e+19, "valence_top_at": "Γ", "distance_to_the_next_valence_band_eV": 0.05}, "ground_state": {"method": "r²SCAN+rVV10", "program": "dft", "energy_above_hull_meV_per_atom": 0, "magnetic_order": "none"}, "run_times": {"this_property": ["r²SCAN+rVV10 single point with band energies, 5 runs (12 atoms, 48 k-points): from 9 s (bands at 42 k-points) to 38 s (bands at 320 k-points) on 16 vCPUs, summing to 1.9 min.", "r²SCAN+rVV10 single point with band energies (12 atoms, 48 k-points, bands at 27 k-points): 56 s on 4 vCPUs (Intel Xeon).", "BoltzTraP2, band interpolation and Boltzmann transport (12 atoms, 8 bands, 425 irreducible k-points): 11 s on 4 vCPUs (Intel Xeon).", "Together these used 34 vCPU-minutes."]}}